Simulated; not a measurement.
{"formula": "C6H9N3S", "space_group": "P-1", "property": "Bader charges", "method": {"name": "r²SCAN+rVV10, with Bader's analysis of the density", "program": "our DFT code", "known_error": "In our tests on over 100 crystals, our DFT code's and VASP's mean charges of an element differed by 0.01 e in the median, and by about 0.3 e at most, in perchlorates, where our DFT code's match a calculation with all the electrons."}, "notes": ["Sites are numbered by element in the order of the structure's list, and are given only where an element's atoms differ by 0.05 e or more.", "A Bader charge is not an oxidation state: in a salt it's usually smaller, and in an alloy it also counts how the atoms share the space.", "Our own script averages the atoms' charges, and gives any maximum of the density on a bond between two like atoms of a non-metal or metalloid to those atoms.", "The remaining notes are on the crystal's structure and ground state.", "In a crystal of molecules, the gap in r²SCAN+rVV10 was typically 35 to 45% narrower than by G₀W₀ in our tests."], "structure": {"cell": {"a": 8.358, "b": 9.152, "c": 10.563, "alpha": 66.73, "beta": 73.53, "gamma": 76.2}, "sites": [["C", "2i", 0.0701, 0.3691, 0.3387], ["C", "2i", 0.0743, 0.2417, 0.9742], ["C", "2i", 0.0899, 0.7064, 0.0388], ["C", "2i", 0.0998, 0.6361, 0.6167], ["C", "2i", 0.1442, 0.2295, 0.3052], ["C", "2i", 0.1456, 0.144, 0.8914], ["C", "2i", 0.2178, 0.6064, 0.9659], ["C", "2i", 0.2317, 0.5099, 0.5804], ["C", "2i", 0.2526, 0.7563, 0.1831], ["C", "2i", 0.2678, 0.8477, 0.5869], ["C", "2i", 0.3211, 0.0599, 0.8718], ["C", "2i", 0.3259, 0.1851, 0.2486], ["H", "2i", 0.1349, 0.4631, 0.3288], ["H", "2i", 0.1343, 0.2689, 0.0384], ["H", "2i", 0.1292, 0.9327, 0.267], ["H", "2i", 0.1395, 1.0169, 0.6767], ["H", "2i", 0.159, 0.582, 0.8977], ["H", "2i", 0.1698, 0.4078, 0.6011], ["H", "2i", 0.2666, 0.4931, 0.0394], ["H", "2i", 0.2988, 0.5495, 0.4704], ["H", "2i", 0.3236, 0.8332, 0.3102], ["H", "2i", 0.3276, 0.6663, 0.9022], ["H", "2i", 0.3273, 0.4702, 0.644], ["H", "2i", 0.3275, 0.9492, 0.8539], ["H", "2i", 0.3455, 0.161, 0.1515], ["H", "2i", 0.3491, 0.0379, 0.5864], ["H", "2i", 0.3723, 0.0317, 0.9643], ["H", "2i", 0.3945, 0.2827, 0.2269], ["H", "2i", 0.3808, 0.0771, 0.3244], ["H", "2i", 0.4022, 0.1373, 0.7818], ["N", "2i", 0.0289, 0.1396, 0.3283], ["N", "2i", 0.0342, 0.1356, 0.828], ["N", "2i", 0.1117, 0.7719, 0.1297], ["N", "2i", 0.1219, 0.7791, 0.6224], ["N", "2i", 0.234, 0.8517, 0.2555], ["N", "2i", 0.249, 0.9765, 0.6202], ["S", "2i", 0.4279, 0.6281, 0.1606], ["S", "2i", 0.4541, 0.7724, 0.5064]], "relaxed_in": "r²SCAN+rVV10", "starting_structure": "a measured one from the Crystallography Open Database"}, "values": {"mean_charges_e": {"C": 0.27, "H": 0.15, "N": -1.0, "S": 0.02}, "charges_of_unlike_sites_e": {"C1": -0.01, "C2": 0.0, "C3": 0.36, "C4": 0.35, "C5": 0.55, "C6": 0.57, "C7": 0.02, "C8": 0.0, "C9": 0.71, "C10": 0.78, "C11": -0.01, "C12": -0.03, "H1": 0.09, "H2": 0.08, "H3": 0.5, "H4": 0.5, "H5": 0.03, "H6": 0.03, "H7": 0.06, "H8": 0.07, "H9": 0.47, "H10": 0.05, "H11": 0.07, "H12": 0.04, "H13": 0.03, "H14": 0.48, "H15": 0.03, "H16": 0.05, "H17": 0.05, "H18": 0.05, "N1": -0.79, "N2": -0.79, "N3": -0.92, "N4": -0.92, "N5": -1.3, "N6": -1.3, "S1": 0.05, "S2": -0.01}, "mean_basin_volumes_Å3": {"C": 9.4, "H": 5.5, "N": 13.2, "S": 29.9}}, "ground_state": {"method": "r²SCAN+rVV10", "program": "our DFT code", "energy_above_hull_meV_per_atom": 179, "magnetic_order": "none"}, "notes_on_the_results": {"notes": ["The remaining notes are on the crystal's structure and ground state.", "Its volume ends 6% smaller than in the measured structure from which it began. The calculation leaves out thermal and zero-point expansion."]}, "run_times": {"this_property": ["Our DFT code, r²SCAN+rVV10 single point with Bader charges (76 atoms, 60 k-points): 71 s on 16 vCPUs (Intel Xeon)."]}}